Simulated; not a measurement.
{"material": "amorphous Ge₀.₆Ga₀.₄O₁.₈ on 4H-SiC", "family": "amorphous insulators on GaN and silicon carbide", "design": {"channel": "4H-SiC", "host": "Ge", "guest": "Ga", "share": 0.4, "nitrogen": 0}, "what": "one periodic stack of amorphous Ge₀.₆Ga₀.₄O₁.₈ and 4H-SiC(0001), with two interfaces", "formula": "Ga16C120Ge24H24O84Si120", "method": "Quenched from the melt with the learned potential PET-MAD, and partly relaxed in r²SCAN with the channel's inner planes held. The barriers use this stack's line-up, HSE06 edges for the channel, and dielectric-dependent PBE0 edges for the vibrating glass. The channel is two mirrored halves, whose backs are capped with hydrogen and face each other across a gap.", "check_against_measurements": {"summary": "Barriers for holes were compared with 18 photoemission values from three groups, mostly of simple oxides on GaN. A change of insulator within one group's values was 0.63 eV off, against 1.03 eV for predicting no change, but among the metal oxides alone it was hardly better than predicting no change. Barriers for electrons failed the same check (1.6 eV off, no better than no change), and oxynitrides, the interface's own dipole and the other properties are unchecked.", "properties": {"barrier for holes": {"bar": "missed, with an error in a change of 0.63 eV, where 0.5 was allowed and predicting no change gives 1.03", "least_change_taken_as_resolved": "0.65 eV"}}, "failed": {"barrier for electrons": "an error in a change of 1.63 eV, against a bar of 0.50 and 1.60 for predicting no change"}}, "known_limit": "Against 12 measured cases on GaN and SiC, ten of this method's conduction edges were within about 0.8 eV, as often high as low. MgO's was about 3 eV too low, and that of an oxide of Al and Ti 1.5 eV too high. So a change in the barrier for electrons between insulators was no better than predicting none.", "caveats": ["By our own rule, a cell is partly crystallised if its cations' strongest Bragg peak is over half a perfect crystal's. Glassy ones have 0.15 to 0.4 of it, and some lie between.", "The hybrid's gaps of these glasses can miss those of real films by about 2 eV either way. Silica's is 9.9 eV against a measured 8.9 (Afanas'ev and Stesmans, 2000), and MgO's barriers on GaN are 2.3 eV for holes and 0.1 for electrons, against a measured 1.2 and 2.8 (Supardan and colleagues, 2019)."], "quench_ps": 13.8, "partly_crystallised": false, "strongest_bragg_peak_of_the_cations": 0.207, "barriers_ev": {"electrons": -0.869, "holes": 3.625}, "r2scan_gap_at_one_k_point_ev": 1.367, "largest_force_left_ev_angstrom": 0.11, "structure_from_learned_potential": {"lattice_angstrom": [[9.228, 5.328, 0.0], [-9.228, 5.328, 0.0], [0.0, 0.0, 47.766]], "sites_fractional": [["Si", 0.0016, 0.5029, 0.5723], ["Si", 0.1661, 0.8354, 0.574], ["Si", 0.0002, 0.0074, 0.574], ["Si", 0.1675, 0.3386, 0.5738], ["Si", 0.3336, 0.676, 0.5745], ["Si", 0.3333, 0.1753, 0.5755], ["Si", 0.5033, 0.507, 0.5741], ["Si", 0.6697, 0.8388, 0.5727], ["Si", 0.5053, 0.0058, 0.5746], ["Si", 0.6701, 0.3349, 0.5754], ["Si", 0.8351, 0.6714, 0.5738], ["Si", 0.8384, 0.1725, 0.5732], ["C", 0.1677, 0.671, 0.5599], ["C", 0.3354, 0.0054, 0.5623], ["C", 0.1671, 0.1721, 0.5607], ["C", 0.3346, 0.5064, 0.5617], ["C", 0.5015, 0.8373, 0.5606], ["C", 0.5031, 0.3387, 0.5617], ["C", 0.6684, 0.6713, 0.5603], ["C", 0.8348, 0.0046, 0.5599], ["C", 0.6703, 0.1701, 0.5605], ["C", 0.8343, 0.5034, 0.5608], ["C", 0.0018, 0.8399, 0.561], ["C", 0.0024, 0.337, 0.5597], ["Si", 0.167, 0.6675, 0.5209], ["Si", 0.3338, 0.0012, 0.522], ["Si", 0.1667, 0.1675, 0.5213], ["Si", 0.3334, 0.5011, 0.5216], ["Si", 0.5, 0.8339, 0.5212], ["Si", 0.5007, 0.3341, 0.5219], ["Si", 0.6667, 0.6671, 0.5211], ["Si", 0.8335, 0.0008, 0.5208], ["Si", 0.6671, 0.1672, 0.5213], ["Si", 0.8329, 0.5002, 0.5214], ["Si", 0.0004, 0.8346, 0.5214], ["Si", 0.0002, 0.3335, 0.5207], ["C", 0.1667, 0.5, 0.5079], ["C", 0.3333, 0.8333, 0.5079], ["C", 0.1667, 1.0, 0.5079], ["C", 0.3333, 0.3333, 0.5079], ["C", 0.5, 0.6667, 0.5079], ["C", 0.5, 0.1667, 0.5079], ["C", 0.6667, 0.5, 0.5079], ["C", 0.8333, 0.8333, 0.5079], ["C", 0.6667, 1.0, 0.5079], ["C", 0.8333, 0.3333, 0.5079], ["C", 0.0, 0.6667, 0.5079], ["C", 0.0, 0.1667, 0.5079], ["Si", 0.1667, 0.5, 0.4683], ["Si", 0.3333, 0.8333, 0.4683], ["Si", 0.1667, 1.0, 0.4683], ["Si", 0.3333, 0.3333, 0.4683], ["Si", 0.5, 0.6667, 0.4683], ["Si", 0.5, 0.1667, 0.4683], ["Si", 0.6667, 0.5, 0.4683], ["Si", 0.8333, 0.8333, 0.4683], ["Si", 0.6667, 1.0, 0.4683], ["Si", 0.8333, 0.3333, 0.4683], ["Si", 0.0, 0.6667, 0.4683], ["Si", 0.0, 0.1667, 0.4683], ["C", 0.1667, 0.6667, 0.4551], ["C", 0.3333, 0.0, 0.4551], ["C", 0.1667, 0.1667, 0.4551], ["C", 0.3333, 0.5, 0.4551], ["C", 0.5, 0.8333, 0.4551], ["C", 0.5, 0.3333, 0.4551], ["C", 0.6667, 0.6667, 0.4551], ["C", 0.8333, 0.0, 0.4551], ["C", 0.6667, 0.1667, 0.4551], ["C", 0.8333, 0.5, 0.4551], ["C", 0.0, 0.8333, 0.4551], ["C", 0.0, 0.3333, 0.4551], ["Si", 0.1667, 0.6667, 0.4156], ["Si", 0.3333, 0.0, 0.4156], ["Si", 0.1667, 0.1667, 0.4156], ["Si", 0.3333, 0.5, 0.4156], ["Si", 0.5, 0.8333, 0.4156], ["Si", 0.5, 0.3333, 0.4156], ["Si", 0.6667, 0.6667, 0.4156], ["Si", 0.8333, 0.0, 0.4156], ["Si", 0.6667, 0.1667, 0.4156], ["Si", 0.8333, 0.5, 0.4156], ["Si", 0.0, 0.8333, 0.4156], ["Si", 0.0, 0.3333, 0.4156], ["C", 1.0, 0.5, 0.4025], ["C", 0.1667, 0.8333, 0.4025], ["C", 0.0, 0.0, 0.4025], ["C", 0.1667, 0.3333, 0.4025], ["C", 0.3333, 0.6667, 0.4025], ["C", 0.3333, 0.1667, 0.4025], ["C", 0.5, 0.5, 0.4025], ["C", 0.6667, 0.8333, 0.4025], ["C", 0.5, 1.0, 0.4025], ["C", 0.6667, 0.3333, 0.4025], ["C", 0.8333, 0.6667, 0.4025], ["C", 0.8333, 0.1667, 0.4025], ["Si", 1.0, 0.5, 0.3629], ["Si", 0.1667, 0.8333, 0.3629], ["Si", 0.0, 0.0, 0.3629], ["Si", 0.1667, 0.3333, 0.3629], ["Si", 0.3333, 0.6667, 0.3629], ["Si", 0.3333, 0.1667, 0.3629], ["Si", 0.5, 0.5, 0.3629], ["Si", 0.6667, 0.8333, 0.3629], ["Si", 0.5, 1.0, 0.3629], ["Si", 0.6667, 0.3333, 0.3629], ["Si", 0.8333, 0.6667, 0.3629], ["Si", 0.8333, 0.1667, 0.3629], ["C", 0.1667, 0.6667, 0.3497], ["C", 0.3333, 0.0, 0.3497], ["C", 0.1667, 0.1667, 0.3497], ["C", 0.3333, 0.5, 0.3497], ["C", 0.5, 0.8333, 0.3497], ["C", 0.5, 0.3333, 0.3497], ["C", 0.6667, 0.6667, 0.3497], ["C", 0.8333, 0.0, 0.3497], ["C", 0.6667, 0.1667, 0.3497], ["C", 0.8333, 0.5, 0.3497], ["C", 0.0, 0.8333, 0.3497], ["C", 0.0, 0.3333, 0.3497], ["H", 0.1667, 0.6667, 0.3273], ["H", 0.3333, 0.0, 0.3273], ["H", 0.1667, 0.1667, 0.3273], ["H", 0.3333, 0.5, 0.3273], ["H", 0.5, 0.8333, 0.3273], ["H", 0.5, 0.3333, 0.3273], ["H", 0.6667, 0.6667, 0.3273], ["H", 0.8333, 0.0, 0.3273], ["H", 0.6667, 0.1667, 0.3273], ["H", 0.8333, 0.5, 0.3273], ["H", 0.0, 0.8333, 0.3273], ["H", 0.0, 0.3333, 0.3273], ["Si", 0.0001, 0.5003, 0.9993], ["Si", 0.1709, 0.8425, 0.9991], ["Si", 0.0045, 0.0055, 0.0002], ["Si", 0.1735, 0.3398, 0.9988], ["Si", 0.3356, 0.6689, 0.0002], ["Si", 0.3353, 0.1662, 0.0026], ["Si", 0.5071, 0.4989, 0.0004], ["Si", 0.6652, 0.8303, 0.9989], ["Si", 0.5006, 0.999, 0.0015], ["Si", 0.6669, 0.3283, 0.9999], ["Si", 0.8397, 0.6716, 0.9991], ["Si", 0.8349, 0.1668, 0.9998], ["C", 0.1669, 0.6701, 0.0119], ["C", 0.335, 0.0009, 0.0146], ["C", 0.1701, 0.1719, 0.0135], ["C", 0.3396, 0.5026, 0.0129], ["C", 0.5011, 0.8324, 0.0137], ["C", 0.5032, 0.3327, 0.0136], ["C", 0.6705, 0.6668, 0.0128], ["C", 0.8339, 0.9989, 0.0123], ["C", 0.6694, 0.1668, 0.0141], ["C", 0.833, 0.4998, 0.0121], ["C", 0.0031, 0.8372, 0.0132], ["C", 0.004, 0.3351, 0.0124], ["Si", 0.1666, 0.6676, 0.0521], ["Si", 0.3332, 0.9996, 0.0533], ["Si", 0.1668, 0.1679, 0.0528], ["Si", 0.3345, 0.5004, 0.0525], ["Si", 0.5003, 0.8329, 0.0527], ["Si", 0.5008, 0.3333, 0.0531], ["Si", 0.6674, 0.6669, 0.0524], ["Si", 0.8331, 0.9995, 0.0522], ["Si", 0.6674, 0.1669, 0.0529], ["Si", 0.8332, 0.4999, 0.0522], ["Si", 0.0004, 0.8339, 0.0525], ["Si", 0.0008, 0.3336, 0.0522], ["C", 0.1667, 0.5, 0.0658], ["C", 0.3333, 0.8333, 0.0658], ["C", 0.1667, 1.0, 0.0658], ["C", 0.3333, 0.3333, 0.0658], ["C", 0.5, 0.6667, 0.0658], ["C", 0.5, 0.1667, 0.0658], ["C", 0.6667, 0.5, 0.0658], ["C", 0.8333, 0.8333, 0.0658], ["C", 0.6667, 1.0, 0.0658], ["C", 0.8333, 0.3333, 0.0658], ["C", 0.0, 0.6667, 0.0658], ["C", 0.0, 0.1667, 0.0658], ["Si", 0.1667, 0.5, 0.1054], ["Si", 0.3333, 0.8333, 0.1054], ["Si", 0.1667, 1.0, 0.1054], ["Si", 0.3333, 0.3333, 0.1054], ["Si", 0.5, 0.6667, 0.1054], ["Si", 0.5, 0.1667, 0.1054], ["Si", 0.6667, 0.5, 0.1054], ["Si", 0.8333, 0.8333, 0.1054], ["Si", 0.6667, 1.0, 0.1054], ["Si", 0.8333, 0.3333, 0.1054], ["Si", 0.0, 0.6667, 0.1054], ["Si", 0.0, 0.1667, 0.1054], ["C", 0.1667, 0.6667, 0.1186], ["C", 0.3333, 0.0, 0.1186], ["C", 0.1667, 0.1667, 0.1186], ["C", 0.3333, 0.5, 0.1186], ["C", 0.5, 0.8333, 0.1186], ["C", 0.5, 0.3333, 0.1186], ["C", 0.6667, 0.6667, 0.1186], ["C", 0.8333, 0.0, 0.1186], ["C", 0.6667, 0.1667, 0.1186], ["C", 0.8333, 0.5, 0.1186], ["C", 0.0, 0.8333, 0.1186], ["C", 0.0, 0.3333, 0.1186], ["Si", 0.1667, 0.6667, 0.1581], ["Si", 0.3333, 0.0, 0.1581], ["Si", 0.1667, 0.1667, 0.1581], ["Si", 0.3333, 0.5, 0.1581], ["Si", 0.5, 0.8333, 0.1581], ["Si", 0.5, 0.3333, 0.1581], ["Si", 0.6667, 0.6667, 0.1581], ["Si", 0.8333, 0.0, 0.1581], ["Si", 0.6667, 0.1667, 0.1581], ["Si", 0.8333, 0.5, 0.1581], ["Si", 0.0, 0.8333, 0.1581], ["Si", 0.0, 0.3333, 0.1581], ["C", 1.0, 0.5, 0.1712], ["C", 0.1667, 0.8333, 0.1712], ["C", 0.0, 0.0, 0.1712], ["C", 0.1667, 0.3333, 0.1712], ["C", 0.3333, 0.6667, 0.1712], ["C", 0.3333, 0.1667, 0.1712], ["C", 0.5, 0.5, 0.1712], ["C", 0.6667, 0.8333, 0.1712], ["C", 0.5, 1.0, 0.1712], ["C", 0.6667, 0.3333, 0.1712], ["C", 0.8333, 0.6667, 0.1712], ["C", 0.8333, 0.1667, 0.1712], ["Si", 1.0, 0.5, 0.2108], ["Si", 0.1667, 0.8333, 0.2108], ["Si", 0.0, 0.0, 0.2108], ["Si", 0.1667, 0.3333, 0.2108], ["Si", 0.3333, 0.6667, 0.2108], ["Si", 0.3333, 0.1667, 0.2108], ["Si", 0.5, 0.5, 0.2108], ["Si", 0.6667, 0.8333, 0.2108], ["Si", 0.5, 1.0, 0.2108], ["Si", 0.6667, 0.3333, 0.2108], ["Si", 0.8333, 0.6667, 0.2108], ["Si", 0.8333, 0.1667, 0.2108], ["C", 0.1667, 0.6667, 0.2241], ["C", 0.3333, 0.0, 0.2241], ["C", 0.1667, 0.1667, 0.2241], ["C", 0.3333, 0.5, 0.2241], ["C", 0.5, 0.8333, 0.2241], ["C", 0.5, 0.3333, 0.2241], ["C", 0.6667, 0.6667, 0.2241], ["C", 0.8333, 0.0, 0.2241], ["C", 0.6667, 0.1667, 0.2241], ["C", 0.8333, 0.5, 0.2241], ["C", 0.0, 0.8333, 0.2241], ["C", 0.0, 0.3333, 0.2241], ["H", 0.1667, 0.6667, 0.2465], ["H", 0.3333, 0.0, 0.2465], ["H", 0.1667, 0.1667, 0.2465], ["H", 0.3333, 0.5, 0.2465], ["H", 0.5, 0.8333, 0.2465], ["H", 0.5, 0.3333, 0.2465], ["H", 0.6667, 0.6667, 0.2465], ["H", 0.8333, 0.0, 0.2465], ["H", 0.6667, 0.1667, 0.2465], ["H", 0.8333, 0.5, 0.2465], ["H", 0.0, 0.8333, 0.2465], ["H", 0.0, 0.3333, 0.2465], ["Ge", 0.187, 0.4008, 0.7729], ["O", 0.5055, 0.7122, 0.6554], ["O", 0.4222, 0.5599, 0.9222], ["O", 0.7351, 0.7033, 0.9156], ["O", 0.8326, 0.5339, 0.7], ["Ge", 0.3752, 0.776, 0.7683], ["O", 0.6974, 0.0233, 0.6477], ["Ge", 0.415, 0.7623, 0.8375], ["O", 0.0166, 0.6856, 0.654], ["O", 0.6622, 0.2251, 0.7225], ["Ge", 0.8277, 0.99, 0.6294], ["Ga", 0.234, 0.177, 0.8086], ["O", 0.1545, 0.0478, 0.8681], ["O", 0.5866, 0.0645, 0.9148], ["O", 0.6774, 0.7015, 0.7117], ["O", 0.6527, 0.8135, 0.9653], ["Ga", 0.4834, 0.408, 0.7772], ["O", 0.3349, 0.7052, 0.6088], ["O", 0.0438, 0.4394, 0.6976], ["O", 0.5308, 0.4033, 0.7063], ["O", 0.3329, 0.8577, 0.6519], ["O", 0.2438, 0.0175, 0.8132], ["O", 0.6506, 0.4401, 0.7611], ["O", 0.3764, 0.4944, 0.7736], ["O", 0.0458, 0.8958, 0.9201], ["O", 0.1192, 0.9474, 0.7375], ["O", 0.3701, 0.404, 0.6583], ["Ge", 0.03, 0.3699, 0.631], ["Ge", 0.8958, 0.7296, 0.9294], ["Ga", 0.4908, 0.3126, 0.9466], ["O", 0.1707, 0.7109, 0.7139], ["O", 0.7417, 0.8261, 0.8027], ["O", 0.4987, 0.9988, 0.9681], ["Ga", 0.6662, 0.9018, 0.7801], ["O", 0.5456, 0.3129, 0.9099], ["O", 0.3526, 0.9151, 0.7557], ["Ga", 0.5373, 0.7495, 0.7139], ["O", 0.3965, 0.2324, 0.7517], ["O", 0.6816, 0.5831, 0.6574], ["Ge", 0.1606, 0.0146, 0.9465], ["O", 0.8261, 0.1673, 0.966], ["Ga", 0.6787, 0.192, 0.6345], ["O", 0.8693, 0.3402, 0.6517], ["Ge", 0.2396, 0.8903, 0.7263], ["O", 0.1604, 0.2094, 0.7754], ["Ga", 0.1985, 0.1409, 0.7402], ["O", 0.3311, 0.6636, 0.9661], ["O", 0.1395, 0.2253, 0.8361], ["Ge", 0.5148, 0.5654, 0.6428], ["Ge", 0.5706, 0.3073, 0.7344], ["O", 0.6472, 0.3039, 0.965], ["Ge", 0.5827, 0.1882, 0.8925], ["O", 0.8764, 0.1136, 0.834], ["Ge", 0.0166, 0.2944, 0.8289], ["O", 0.8613, 0.1161, 0.7099], ["O", 0.0985, 0.3755, 0.7414], ["Ge", 0.6967, 0.5712, 0.6945], ["O", 0.1609, 0.3407, 0.6088], ["O", 0.1503, 0.5429, 0.65], ["O", 0.7226, 0.0671, 0.7621], ["O", 0.715, 0.2261, 0.8673], ["Ga", 0.6593, 0.1273, 0.9493], ["O", 0.3467, 0.5715, 0.8371], ["O", 0.0174, 0.4999, 0.6062], ["O", 0.1903, 0.3591, 0.9643], ["Ge", 0.3577, 0.0345, 0.6649], ["Ga", 0.2742, 0.9704, 0.8472], ["O", 0.5351, 0.1643, 0.6594], ["Ga", 0.0206, 0.2504, 0.6935], ["O", 0.414, 0.1172, 0.8722], ["O", 0.3225, 0.1914, 0.6086], ["O", 0.6267, 0.5998, 0.8434], ["O", 0.1773, 0.8739, 0.9653], ["O", 0.9522, 0.1394, 0.8879], ["Ge", 0.9871, 0.0617, 0.858], ["O", 0.3358, 0.1655, 0.9678], ["O", 0.5035, 0.5205, 0.6081], ["Ge", 0.9838, 0.4872, 0.9293], ["O", 0.3701, 0.3678, 0.8729], ["Ga", 0.355, 0.4045, 0.6967], ["O", 0.5636, 0.9275, 0.7081], ["O", 0.6774, 0.853, 0.6073], ["O", 0.2996, 0.8158, 0.8515], ["O", 0.8645, 0.8892, 0.6541], ["Ge", 0.4412, 0.4759, 0.843], ["Ga", 0.2142, 0.2114, 0.6365], ["Ge", 0.3073, 0.1947, 0.8864], ["O", 0.0577, 0.2394, 0.6548], ["O", 0.5884, 0.8419, 0.8523], ["O", 0.1503, 0.8161, 0.608], ["O", 0.1508, 0.515, 0.918], ["Ga", 0.8905, 0.7456, 0.6408], ["O", 0.2193, 0.073, 0.6592], ["Ga", 0.5936, 0.6663, 0.9403], ["O", 0.5267, 0.7691, 0.7545], ["Ge", 0.2728, 0.5177, 0.9426], ["O", 0.2184, 0.6121, 0.7623], ["O", 0.8783, 0.8725, 0.8555], ["Ge", 0.1735, 0.5501, 0.7239], ["Ge", 0.18, 0.705, 0.6322], ["O", 0.3509, 0.5718, 0.7108], ["O", 0.9929, 0.4971, 0.9654], ["O", 0.2657, 0.1705, 0.9218], ["Ge", 0.883, 0.2584, 0.8817], ["O", 0.5243, 0.0102, 0.6085], ["O", 0.3509, 0.0194, 0.7022], ["Ge", 0.7107, 0.7903, 0.8385], ["O", 0.6773, 0.322, 0.6086], ["O", 0.8609, 0.3157, 0.9152], ["Ga", 0.9505, 0.5099, 0.6741], ["O", 0.5226, 0.4862, 0.9654], ["O", 0.4603, 0.8309, 0.8018], ["Ga", 0.5085, 0.8628, 0.6341], ["O", 0.0073, 0.3897, 0.8579], ["O", 0.026, 0.0259, 0.9663], ["O", 0.4218, 0.3487, 0.8151], ["O", 0.0767, 0.4039, 0.8], ["O", 0.8597, 0.1804, 0.6081], ["O", 0.9334, 0.602, 0.9144], ["O", 0.9898, 0.0211, 0.6084], ["Ge", 0.7002, 0.0798, 0.7253], ["O", 0.1901, 0.2435, 0.7088], ["O", 0.8498, 0.6797, 0.9652], ["O", 0.8275, 0.6712, 0.6071]]}, "structure_after_r2scan": {"lattice_angstrom": [[9.228, 5.328, 0.0], [-9.228, 5.328, 0.0], [0.0, 0.0, 47.766]], "sites_fractional": [["Si", 0.9996, 0.5006, 0.5718], ["Si", 0.1644, 0.8314, 0.5735], ["Si", 0.9998, 0.0035, 0.5731], ["Si", 0.1636, 0.3336, 0.5733], ["Si", 0.3317, 0.6697, 0.5734], ["Si", 0.3313, 0.1711, 0.5749], ["Si", 0.4988, 0.5025, 0.5737], ["Si", 0.6672, 0.835, 0.5733], ["Si", 0.5018, 0.0016, 0.5741], ["Si", 0.6656, 0.3305, 0.5752], ["Si", 0.8356, 0.6712, 0.5754], ["Si", 0.8347, 0.1677, 0.5726], ["C", 0.1663, 0.6677, 0.5597], ["C", 0.3332, 0.0018, 0.5622], ["C", 0.1654, 0.1688, 0.5603], ["C", 0.3308, 0.5012, 0.5611], ["C", 0.4997, 0.8336, 0.5607], ["C", 0.5003, 0.3355, 0.5616], ["C", 0.6671, 0.6681, 0.5612], ["C", 0.8329, 0.0005, 0.5603], ["C", 0.6674, 0.1664, 0.5604], ["C", 0.8319, 0.5014, 0.5616], ["C", 0.0011, 0.837, 0.5608], ["C", 0.999, 0.3338, 0.5597], ["Si", 0.1668, 0.667, 0.5206], ["Si", 0.3333, 0.0005, 0.5217], ["Si", 0.1665, 0.1669, 0.521], ["Si", 0.3326, 0.5, 0.5212], ["Si", 0.4999, 0.8332, 0.5211], ["Si", 0.5003, 0.3337, 0.5217], ["Si", 0.6669, 0.6667, 0.5214], ["Si", 0.8331, 0.9999, 0.5208], ["Si", 0.6668, 0.1666, 0.5211], ["Si", 0.8324, 0.5002, 0.5216], ["Si", 0.0002, 0.834, 0.5212], ["Si", 0.9996, 0.3331, 0.5205], ["C", 0.1667, 0.5, 0.5079], ["C", 0.3333, 0.8333, 0.5079], ["C", 0.1667, 1.0, 0.5079], ["C", 0.3333, 0.3333, 0.5079], ["C", 0.5, 0.6667, 0.5079], ["C", 0.5, 0.1667, 0.5079], ["C", 0.6667, 0.5, 0.5079], ["C", 0.8333, 0.8333, 0.5079], ["C", 0.6667, 1.0, 0.5079], ["C", 0.8333, 0.3333, 0.5079], ["C", 0.0, 0.6667, 0.5079], ["C", 0.0, 0.1667, 0.5079], ["Si", 0.1667, 0.5, 0.4683], ["Si", 0.3333, 0.8333, 0.4683], ["Si", 0.1667, 1.0, 0.4683], ["Si", 0.3333, 0.3333, 0.4683], ["Si", 0.5, 0.6667, 0.4683], ["Si", 0.5, 0.1667, 0.4683], ["Si", 0.6667, 0.5, 0.4683], ["Si", 0.8333, 0.8333, 0.4683], ["Si", 0.6667, 1.0, 0.4683], ["Si", 0.8333, 0.3333, 0.4683], ["Si", 0.0, 0.6667, 0.4683], ["Si", 0.0, 0.1667, 0.4683], ["C", 0.1667, 0.6667, 0.4551], ["C", 0.3333, 0.0, 0.4551], ["C", 0.1667, 0.1667, 0.4551], ["C", 0.3333, 0.5, 0.4551], ["C", 0.5, 0.8333, 0.4551], ["C", 0.5, 0.3333, 0.4551], ["C", 0.6667, 0.6667, 0.4551], ["C", 0.8333, 0.0, 0.4551], ["C", 0.6667, 0.1667, 0.4551], ["C", 0.8333, 0.5, 0.4551], ["C", 0.0, 0.8333, 0.4551], ["C", 0.0, 0.3333, 0.4551], ["Si", 0.1667, 0.6667, 0.4156], ["Si", 0.3333, 0.0, 0.4156], ["Si", 0.1667, 0.1667, 0.4156], ["Si", 0.3333, 0.5, 0.4156], ["Si", 0.5, 0.8333, 0.4156], ["Si", 0.5, 0.3333, 0.4156], ["Si", 0.6667, 0.6667, 0.4156], ["Si", 0.8333, 0.0, 0.4156], ["Si", 0.6667, 0.1667, 0.4156], ["Si", 0.8333, 0.5, 0.4156], ["Si", 0.0, 0.8333, 0.4156], ["Si", 0.0, 0.3333, 0.4156], ["C", 1.0, 0.5, 0.4025], ["C", 0.1667, 0.8333, 0.4025], ["C", 0.0, 0.0, 0.4025], ["C", 0.1667, 0.3333, 0.4025], ["C", 0.3333, 0.6667, 0.4025], ["C", 0.3333, 0.1667, 0.4025], ["C", 0.5, 0.5, 0.4025], ["C", 0.6667, 0.8333, 0.4025], ["C", 0.5, 1.0, 0.4025], ["C", 0.6667, 0.3333, 0.4025], ["C", 0.8333, 0.6667, 0.4025], ["C", 0.8333, 0.1667, 0.4025], ["Si", 1.0, 0.5, 0.3629], ["Si", 0.1667, 0.8333, 0.3629], ["Si", 0.0, 0.0, 0.3629], ["Si", 0.1667, 0.3333, 0.3629], ["Si", 0.3333, 0.6667, 0.3629], ["Si", 0.3333, 0.1667, 0.3629], ["Si", 0.5, 0.5, 0.3629], ["Si", 0.6667, 0.8333, 0.3629], ["Si", 0.5, 1.0, 0.3629], ["Si", 0.6667, 0.3333, 0.3629], ["Si", 0.8333, 0.6667, 0.3629], ["Si", 0.8333, 0.1667, 0.3629], ["C", 0.1667, 0.6667, 0.3497], ["C", 0.3333, 0.0, 0.3497], ["C", 0.1667, 0.1667, 0.3497], ["C", 0.3333, 0.5, 0.3497], ["C", 0.5, 0.8333, 0.3497], ["C", 0.5, 0.3333, 0.3497], ["C", 0.6667, 0.6667, 0.3497], ["C", 0.8333, 0.0, 0.3497], ["C", 0.6667, 0.1667, 0.3497], ["C", 0.8333, 0.5, 0.3497], ["C", 0.0, 0.8333, 0.3497], ["C", 0.0, 0.3333, 0.3497], ["H", 0.1667, 0.6667, 0.3273], ["H", 0.3333, 0.0, 0.3273], ["H", 0.1667, 0.1667, 0.3273], ["H", 0.3333, 0.5, 0.3273], ["H", 0.5, 0.8333, 0.3273], ["H", 0.5, 0.3333, 0.3273], ["H", 0.6667, 0.6667, 0.3273], ["H", 0.8333, 0.0, 0.3273], ["H", 0.6667, 0.1667, 0.3273], ["H", 0.8333, 0.5, 0.3273], ["H", 0.0, 0.8333, 0.3273], ["H", 0.0, 0.3333, 0.3273], ["Si", 0.9973, 0.4962, 0.9992], ["Si", 0.1681, 0.8382, 0.9995], ["Si", 0.0003, 0.0009, 0.0003], ["Si", 0.1707, 0.3362, 0.9989], ["Si", 0.3329, 0.6658, 0.0], ["Si", 0.3319, 0.1628, 0.0016], ["Si", 0.5044, 0.4963, 0.0006], ["Si", 0.6628, 0.8273, 0.9988], ["Si", 0.4974, 0.9959, 0.0015], ["Si", 0.6654, 0.3257, 0.0001], ["Si", 0.8366, 0.6671, 0.9995], ["Si", 0.8325, 0.1635, 0.9997], ["C", 0.1645, 0.6664, 0.0117], ["C", 0.3326, 0.9986, 0.0143], ["C", 0.1672, 0.1683, 0.0131], ["C", 0.3373, 0.5, 0.0127], ["C", 0.4988, 0.8298, 0.0134], ["C", 0.5005, 0.3294, 0.0132], ["C", 0.6685, 0.6643, 0.0128], ["C", 0.8312, 0.9962, 0.0123], ["C", 0.6672, 0.1639, 0.014], ["C", 0.8315, 0.4968, 0.0122], ["C", 0.0003, 0.8335, 0.0132], ["C", 0.0016, 0.332, 0.0122], ["Si", 0.166, 0.6669, 0.0521], ["Si", 0.3328, 0.9995, 0.0532], ["Si", 0.1665, 0.1673, 0.0526], ["Si", 0.3342, 0.5, 0.0525], ["Si", 0.4999, 0.8324, 0.0526], ["Si", 0.5002, 0.3325, 0.0529], ["Si", 0.667, 0.6665, 0.0524], ["Si", 0.8325, 0.9989, 0.0522], ["Si", 0.667, 0.1664, 0.0529], ["Si", 0.8328, 0.4992, 0.0523], ["Si", 0.9999, 0.8332, 0.0526], ["Si", 0.0004, 0.333, 0.0522], ["C", 0.1667, 0.5, 0.0658], ["C", 0.3333, 0.8333, 0.0658], ["C", 0.1667, 1.0, 0.0658], ["C", 0.3333, 0.3333, 0.0658], ["C", 0.5, 0.6667, 0.0658], ["C", 0.5, 0.1667, 0.0658], ["C", 0.6667, 0.5, 0.0658], ["C", 0.8333, 0.8333, 0.0658], ["C", 0.6667, 1.0, 0.0658], ["C", 0.8333, 0.3333, 0.0658], ["C", 0.0, 0.6667, 0.0658], ["C", 0.0, 0.1667, 0.0658], ["Si", 0.1667, 0.5, 0.1054], ["Si", 0.3333, 0.8333, 0.1054], ["Si", 0.1667, 1.0, 0.1054], ["Si", 0.3333, 0.3333, 0.1054], ["Si", 0.5, 0.6667, 0.1054], ["Si", 0.5, 0.1667, 0.1054], ["Si", 0.6667, 0.5, 0.1054], ["Si", 0.8333, 0.8333, 0.1054], ["Si", 0.6667, 1.0, 0.1054], ["Si", 0.8333, 0.3333, 0.1054], ["Si", 0.0, 0.6667, 0.1054], ["Si", 0.0, 0.1667, 0.1054], ["C", 0.1667, 0.6667, 0.1186], ["C", 0.3333, 0.0, 0.1186], ["C", 0.1667, 0.1667, 0.1186], ["C", 0.3333, 0.5, 0.1186], ["C", 0.5, 0.8333, 0.1186], ["C", 0.5, 0.3333, 0.1186], ["C", 0.6667, 0.6667, 0.1186], ["C", 0.8333, 0.0, 0.1186], ["C", 0.6667, 0.1667, 0.1186], ["C", 0.8333, 0.5, 0.1186], ["C", 0.0, 0.8333, 0.1186], ["C", 0.0, 0.3333, 0.1186], ["Si", 0.1667, 0.6667, 0.1581], ["Si", 0.3333, 0.0, 0.1581], ["Si", 0.1667, 0.1667, 0.1581], ["Si", 0.3333, 0.5, 0.1581], ["Si", 0.5, 0.8333, 0.1581], ["Si", 0.5, 0.3333, 0.1581], ["Si", 0.6667, 0.6667, 0.1581], ["Si", 0.8333, 0.0, 0.1581], ["Si", 0.6667, 0.1667, 0.1581], ["Si", 0.8333, 0.5, 0.1581], ["Si", 0.0, 0.8333, 0.1581], ["Si", 0.0, 0.3333, 0.1581], ["C", 1.0, 0.5, 0.1712], ["C", 0.1667, 0.8333, 0.1712], ["C", 0.0, 0.0, 0.1712], ["C", 0.1667, 0.3333, 0.1712], ["C", 0.3333, 0.6667, 0.1712], ["C", 0.3333, 0.1667, 0.1712], ["C", 0.5, 0.5, 0.1712], ["C", 0.6667, 0.8333, 0.1712], ["C", 0.5, 1.0, 0.1712], ["C", 0.6667, 0.3333, 0.1712], ["C", 0.8333, 0.6667, 0.1712], ["C", 0.8333, 0.1667, 0.1712], ["Si", 1.0, 0.5, 0.2108], ["Si", 0.1667, 0.8333, 0.2108], ["Si", 0.0, 0.0, 0.2108], ["Si", 0.1667, 0.3333, 0.2108], ["Si", 0.3333, 0.6667, 0.2108], ["Si", 0.3333, 0.1667, 0.2108], ["Si", 0.5, 0.5, 0.2108], ["Si", 0.6667, 0.8333, 0.2108], ["Si", 0.5, 1.0, 0.2108], ["Si", 0.6667, 0.3333, 0.2108], ["Si", 0.8333, 0.6667, 0.2108], ["Si", 0.8333, 0.1667, 0.2108], ["C", 0.1667, 0.6667, 0.2241], ["C", 0.3333, 0.0, 0.2241], ["C", 0.1667, 0.1667, 0.2241], ["C", 0.3333, 0.5, 0.2241], ["C", 0.5, 0.8333, 0.2241], ["C", 0.5, 0.3333, 0.2241], ["C", 0.6667, 0.6667, 0.2241], ["C", 0.8333, 0.0, 0.2241], ["C", 0.6667, 0.1667, 0.2241], ["C", 0.8333, 0.5, 0.2241], ["C", 0.0, 0.8333, 0.2241], ["C", 0.0, 0.3333, 0.2241], ["H", 0.1667, 0.6667, 0.2465], ["H", 0.3333, 0.0, 0.2465], ["H", 0.1667, 0.1667, 0.2465], ["H", 0.3333, 0.5, 0.2465], ["H", 0.5, 0.8333, 0.2465], ["H", 0.5, 0.3333, 0.2465], ["H", 0.6667, 0.6667, 0.2465], ["H", 0.8333, 0.0, 0.2465], ["H", 0.6667, 0.1667, 0.2465], ["H", 0.8333, 0.5, 0.2465], ["H", 0.0, 0.8333, 0.2465], ["H", 0.0, 0.3333, 0.2465], ["Ge", 0.1428, 0.3401, 0.7698], ["O", 0.4848, 0.68, 0.6568], ["O", 0.4157, 0.5541, 0.9221], ["O", 0.7227, 0.684, 0.9157], ["O", 0.8105, 0.5065, 0.6977], ["Ge", 0.3348, 0.7217, 0.7647], ["O", 0.679, 0.0079, 0.6483], ["Ge", 0.3634, 0.7072, 0.8349], ["O", 0.0209, 0.6738, 0.6526], ["O", 0.621, 0.1727, 0.7215], ["Ge", 0.823, 0.9877, 0.6321], ["Ga", 0.1884, 0.1209, 0.807], ["O", 0.1056, 0.9981, 0.8663], ["O", 0.5807, 0.0494, 0.915], ["O", 0.6365, 0.6567, 0.7079], ["O", 0.65, 0.8098, 0.965], ["Ga", 0.4408, 0.3558, 0.7761], ["O", 0.3301, 0.6888, 0.6084], ["O", 0.0042, 0.3943, 0.6957], ["O", 0.5002, 0.3588, 0.705], ["O", 0.3226, 0.8253, 0.6507], ["O", 0.2122, 0.9712, 0.8134], ["O", 0.608, 0.3852, 0.7605], ["O", 0.3311, 0.4392, 0.7719], ["O", 0.0334, 0.8679, 0.9204], ["O", 0.0793, 0.8924, 0.7351], ["O", 0.3264, 0.3581, 0.6563], ["Ge", 0.005, 0.3429, 0.6297], ["Ge", 0.881, 0.7047, 0.9295], ["Ga", 0.4915, 0.3095, 0.9479], ["O", 0.1404, 0.6642, 0.7091], ["O", 0.6878, 0.7579, 0.7994], ["O", 0.4933, 0.9952, 0.968], ["Ga", 0.6266, 0.8378, 0.7747], ["O", 0.5169, 0.2851, 0.9107], ["O", 0.3148, 0.8631, 0.7516], ["Ga", 0.5002, 0.7048, 0.6982], ["O", 0.3553, 0.1831, 0.749], ["O", 0.6305, 0.5177, 0.6558], ["Ge", 0.1431, 0.9947, 0.9466], ["O", 0.8228, 0.1624, 0.9658], ["Ga", 0.6492, 0.1746, 0.6342], ["O", 0.846, 0.3239, 0.6493], ["Ge", 0.2014, 0.8398, 0.7226], ["O", 0.1182, 0.1506, 0.7727], ["Ga", 0.1587, 0.0859, 0.7372], ["O", 0.3271, 0.6591, 0.9658], ["O", 0.0883, 0.1695, 0.833], ["Ge", 0.4796, 0.521, 0.6427], ["Ge", 0.532, 0.2587, 0.7329], ["O", 0.6473, 0.3005, 0.9647], ["Ge", 0.5458, 0.1569, 0.8936], ["O", 0.8255, 0.0565, 0.8296], ["Ge", 0.9643, 0.2373, 0.8252], ["O", 0.8217, 0.0681, 0.7066], ["O", 0.0717, 0.3211, 0.7367], ["Ge", 0.6668, 0.5304, 0.6915], ["O", 0.1467, 0.3231, 0.6085], ["O", 0.1325, 0.5085, 0.6498], ["O", 0.6898, 0.0094, 0.7585], ["O", 0.6769, 0.2001, 0.8674], ["Ga", 0.6548, 0.1191, 0.9495], ["O", 0.2953, 0.5159, 0.835], ["O", 0.0205, 0.4981, 0.6061], ["O", 0.1869, 0.3541, 0.9643], ["Ge", 0.3238, 0.9896, 0.6616], ["Ga", 0.2336, 0.9226, 0.848], ["O", 0.4947, 0.1363, 0.6576], ["Ga", 0.9855, 0.2069, 0.6924], ["O", 0.3684, 0.0696, 0.8746], ["O", 0.3182, 0.1834, 0.6083], ["O", 0.5769, 0.5444, 0.8415], ["O", 0.1736, 0.8661, 0.9655], ["O", 0.9014, 0.0923, 0.8844], ["Ge", 0.9341, 0.0096, 0.8553], ["O", 0.3301, 0.1616, 0.9665], ["O", 0.4884, 0.5185, 0.6074], ["Ge", 0.9725, 0.4655, 0.9291], ["O", 0.3202, 0.3155, 0.8711], ["Ga", 0.3214, 0.3527, 0.6951], ["O", 0.5218, 0.881, 0.7042], ["O", 0.6718, 0.8515, 0.6081], ["O", 0.2565, 0.7663, 0.8508], ["O", 0.8618, 0.8771, 0.6532], ["Ge", 0.3909, 0.4225, 0.8414], ["Ga", 0.175, 0.1698, 0.6315], ["Ge", 0.2528, 0.1436, 0.8857], ["O", 0.011, 0.1904, 0.6523], ["O", 0.5394, 0.7876, 0.8486], ["O", 0.1464, 0.8042, 0.6079], ["O", 0.1425, 0.5029, 0.9179], ["Ga", 0.9764, 0.8124, 0.6355], ["O", 0.1666, 0.9971, 0.6498], ["Ga", 0.5861, 0.6595, 0.9408], ["O", 0.4832, 0.7163, 0.7506], ["Ge", 0.267, 0.5116, 0.9427], ["O", 0.1751, 0.5583, 0.7579], ["O", 0.8296, 0.8207, 0.852], ["Ge", 0.1431, 0.5027, 0.7204], ["Ge", 0.1661, 0.671, 0.6304], ["O", 0.3156, 0.5223, 0.7062], ["O", 0.9879, 0.4878, 0.965], ["O", 0.2231, 0.1418, 0.9207], ["Ge", 0.8444, 0.2237, 0.8804], ["O", 0.5152, 0.0001, 0.6083], ["O", 0.3006, 0.9778, 0.6985], ["Ge", 0.6603, 0.7339, 0.8355], ["O", 0.6623, 0.3101, 0.6085], ["O", 0.8541, 0.2935, 0.9141], ["Ga", 0.9353, 0.4932, 0.6721], ["O", 0.5205, 0.4833, 0.9654], ["O", 0.3998, 0.7686, 0.7994], ["Ga", 0.5013, 0.8438, 0.632], ["O", 0.961, 0.3387, 0.8535], ["O", 0.0145, 0.0136, 0.9661], ["O", 0.3732, 0.296, 0.8135], ["O", 0.0235, 0.3397, 0.7952], ["O", 0.8545, 0.1716, 0.6079], ["O", 0.909, 0.5705, 0.9143], ["O", 0.9947, 0.0155, 0.6085], ["Ge", 0.6602, 0.0271, 0.7226], ["O", 0.1541, 0.1857, 0.7046], ["O", 0.8431, 0.6684, 0.9654], ["O", 0.8462, 0.6907, 0.6087]]}, "definitions": "The barrier for holes is the channel's valence edge less the insulator's, and that for electrons is the insulator's conduction edge less the channel's. By our own rule, the glass's valence edge passes over one filled level for every 20 anions, which in oxides usually puts it 0.2 to 0.7 eV under the highest, and with nitrogen can put it further. Its conduction edge passes over up to as many empty levels that are spread over fewer than ten atoms.", "run_times": ["r²SCAN and HSE06 on the channel's crystal (8 atoms): 8 s on 16 vCPUs (Intel Xeon).", "melt, quench and vibrations of the glass with PET-MAD, 6 runs (112 atoms): 1,883 to 3,172 s each on 4 vCPUs (AMD EPYC).", "r²SCAN relaxation of the glass in the DFT code, 6 runs (112 atoms): 170 to 503 s each on 16 vCPUs (AMD EPYC, Intel Xeon).", "levels of the glass in the DFT code, once with HSE06 and twice with dielectric-dependent PBE0, 6 runs (112 atoms): 434 to 572 s each on 16 vCPUs (AMD EPYC).", "melt and quench of the insulator on the channel with PET-MAD, 10 runs (292 atoms): 1,064 to 2,584 s each on 16 vCPUs (AMD EPYC).", "r²SCAN relaxation of the stack in the DFT code, 10 runs (388 atoms): 235 to 606 s each on 16 vCPUs (AMD EPYC, Intel Xeon)."]}